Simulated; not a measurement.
{"formula": "Ta2RhPt", "space_group": "P4/mmm", "property": "Bader charges", "method": {"name": "r²SCAN, with Bader's analysis of the density", "program": "our DFT code", "known_error": "In our tests on over 100 crystals, our DFT code's and VASP's mean charges of an element differed by 0.01 e in the median, and by about 0.3 e at most, in perchlorates, where our DFT code's match a calculation with all the electrons."}, "notes": ["A Bader charge is not an oxidation state: in a salt it's usually smaller, and in an alloy it also counts how the atoms share the space.", "Our own script averages the atoms' charges, and gives any maximum of the density on a bond between two like atoms of a non-metal or metalloid to those atoms.", "Electrons between the atoms, as in an electride, count as an atom's unless the density has a maximum there.", "The values leave out spin–orbit coupling."], "structure": {"cell": {"a": 3.99, "c": 3.982}, "sites": [["Ta", "2e", 0, 0.5, 0.5], ["Rh", "1a", 0, 0, 0], ["Pt", "1c", 0.5, 0.5, 0]], "relaxed_in": "r²SCAN", "starting_structure": "a calculated one from the Alexandria database"}, "values": {"mean_charges_e": {"Ta": 1.13, "Rh": -0.84, "Pt": -1.42}, "mean_basin_volumes_Å3": {"Ta": 13.6, "Rh": 16.7, "Pt": 19.5}}, "ground_state": {"method": "r²SCAN", "program": "our DFT code", "energy_above_hull_meV_per_atom": 0, "magnetic_order": "none"}, "run_times": {"this_property": ["Our DFT code, r²SCAN single point with Bader charges (4 atoms, 3,168 k-points): 20 s on 4 vCPUs (AMD EPYC)."]}}